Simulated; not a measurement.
{"formula": "C12H16N2O6S2", "space_group": "P2_1/c", "property": "relaxed structure and formation energy", "method": {"name": "r²SCAN+rVV10", "program": "dft", "known_error": "On molecular and organic crystals with hydrogen in our tests, none with a Hubbard U, it put 14 formation energies 0.1 eV per atom below their measured enthalpies, and made volumes 5% too small, on average. Its competing phases and elements may have used any of our builds. Put on one zero, their energies agreed within 0.13 meV per atom in nine of ten, but about one magnetic run in fifty ended in another state."}, "notes": ["The hull is built from a list of measured and predicted phases of these elements, in the same method. Most of those were relaxed by a learned potential and then loosely by DFT, which in a few left the potential's cell as it was.", "The formation energy leaves out zero-point energy, which matters with so much hydrogen, and in our tests those of compounds rich in N–H bonds lay 0.06 to 0.19 eV per atom below their measured enthalpies.", "The cohesive energy is relative to free atoms, and not to free molecules.", "An organic compound can lie far above the hull and still keep, since its bonds change only over high barriers.", "The groups are judged by their atoms' distances, and leave out bonds to metals.", "A label such as C1 counts that element's sites, in the structure's order.", "The formation energy is relative to graphite, H₂ molecules, O₂ molecules, N₂ molecules and orthorhombic S₈.", "Our list of phases has no other structure of this formula, so none was compared.", "In a crystal of molecules, the gap in r²SCAN+rVV10 was typically 35 to 45% narrower than by G₀W₀ in our tests."], "values": {"formation_energy_eV_per_atom": -0.416, "energy_above_hull_meV_per_atom": 160, "cohesive_energy_eV_per_atom": 4.7, "band_gap_eV": 3.12, "gap_is_direct": true, "least_direct_gap_eV": 3.12, "density_g_per_cm3": 1.56, "volume_Å3_per_atom": 9.75, "magnetic_order": "none", "covalent_groups_of_non_metals_per_formula_unit": {"C10H6O6S2": 1, "C2H10N2": 1}, "dimensions_of_bonding": 0, "is_polar": false, "nearest_neighbours_Å": {"H–N": 1.02, "C–H": 1.08, "C–C": 1.37, "O–S": 1.45}, "neighbours": {"C1, C3 and C4": "1 H at 1.08 Å and 2 C at 1.37 to 1.42 Å (C–C–C 120 to 121°)", "C2": "3 C (1 at 1.42 and 2 at 1.43 Å)", "C5": "2 C at 1.37 and 1.43 Å (122° apart) and 1 S at 1.77 Å", "C6": "2 H at 1.09 Å (109° apart), 1 N at 1.48 Å and 1 C at 1.52 Å (N–C–C 110°)", "H1, H2, H3, H4 and H5": "1 C at 1.08 to 1.09 Å", "H6 and H8": "1 N at 1.04 Å, facing 1 O at 1.72 to 1.73 Å (N–H···O 166 to 172°)", "H7": "1 N at 1.02 Å, facing 1 O at 2.06 Å (N–H···O 150°)", "O1, O2 and O3": "1 S at 1.45 to 1.48 Å", "N": "3 H (1 at 1.02 and 2 at 1.04 Å) and 1 C at 1.48 Å", "S": "3 O (1 at 1.45, 1 at 1.47 and 1 at 1.48 Å) and 1 C at 1.77 Å"}, "lowest_mixture_of_other_formulas": [{"formula": "C", "share_of_atoms": 0.303}, {"formula": "H2O", "space_group": "R-3", "share_of_atoms": 0.276, "formation_energy_eV_per_atom": -1.067, "structure_is_from": "the Materials Project"}, {"formula": "(NH4)2CO3·H2O", "space_group": "Pnma", "share_of_atoms": 0.224, "formation_energy_eV_per_atom": -0.855, "structure_is_from": "OQMD"}, {"formula": "(NH4)2S5", "space_group": "P2_1/c", "share_of_atoms": 0.148, "formation_energy_eV_per_atom": -0.3, "structure_is_from": "the Materials Project"}, {"formula": "(NH4)2SO4", "space_group": "Pna2_1", "share_of_atoms": 0.049, "formation_energy_eV_per_atom": -0.92, "structure_is_from": "the Materials Project"}], "energy_above_that_mixture_meV_per_atom": 160}, "structure": {"cell": {"a": 11.176, "b": 8.09, "c": 8.289, "beta": 98.52}, "sites": [["C", "4e", 0.0025, 0.1229, 0.2816], ["C", "4e", 0.0623, 0.012, 0.0334], ["C", "4e", 0.0914, 0.08, 0.192], ["C", "4e", 0.1201, 0.601, 0.2823], ["C", "4e", 0.1513, 0.5346, 0.4353], ["C", "4e", 0.4533, 0.5486, 0.0381], ["H", "4e", 0.0266, 0.1743, 0.4027], ["H", "4e", 0.1905, 0.6373, 0.2127], ["H", "4e", 0.1851, 0.0983, 0.2433], ["H", "4e", 0.4048, 0.0294, 0.6138], ["H", "4e", 0.3882, 0.607, 0.9444], ["H", "4e", 0.4262, 0.2458, 0.4191], ["H", "4e", 0.4388, 0.1365, 0.2512], ["H", "4e", 0.4488, 0.7639, 0.1701], ["O", "4e", 0.3241, 0.1733, 0.0363], ["O", "4e", 0.3326, 0.5959, 0.663], ["O", "4e", 0.3748, 0.5686, 0.3835], ["N", "4e", 0.486, 0.1814, 0.3575], ["S", "4e", 0.3073, -0.0058, 1.0073]], "relaxed_in": "r²SCAN+rVV10", "before_relaxation": {"source": "a measured one from the Crystallography Open Database", "space_group": "P2_1/c", "cell": {"a": 11.188, "b": 8.23, "c": 8.492, "beta": 100.19}, "sites": [["C", "4e", 0.0125, 0.1294, 0.2722], ["C", "4e", 0.0629, 0.0141, 0.0301], ["C", "4e", 0.0971, 0.0863, 0.1829], ["C", "4e", 0.112, 0.603, 0.2856], ["C", "4e", 0.1484, 0.533, 0.4317], ["C", "4e", 0.4521, 0.5506, 0.0301], ["H", "4e", 0.0371, 0.1766, 0.3722], ["H", "4e", 0.1693, 0.6333, 0.224], ["H", "4e", 0.1788, 0.1047, 0.2229], ["H", "4e", 0.4012, 0.019, 0.5825], ["H", "4e", 0.401, 0.6038, 0.9407], ["H", "4e", 0.4362, 0.228, 0.3978], ["H", "4e", 0.4543, 0.133, 0.2649], ["H", "4e", 0.4593, 0.746, 0.165], ["O", "4e", 0.3219, 0.1754, 0.0171], ["O", "4e", 0.3395, 0.5832, 0.6484], ["O", "4e", 0.367, 0.5647, 0.3728], ["N", "4e", 0.4883, 0.174, 0.3558], ["S", "4e", 0.3061, 0.0002, 0.9952]]}}, "measured": ["Measured at an unlisted temperature: a = 11.188 Å, b = 8.230 Å, c = 8.492 Å and β = 100.19° (Zhu et al., Acta Crystallographica E, 2009; COD 2224073). The relaxed volume is 3.7% smaller. In the measured cell, the relaxed fractional coordinates put every atom but H within 0.19 Å of its measured place, and every H within 0.31 Å. A measured place of H is often rough, above all where it was found with X-rays, which hardly see H and put it too near the atom that it is bonded to."], "notes_on_the_results": {"notes": ["DFT reaches this structure both by itself and after a learned potential has taken the relaxation's first steps. No distortion of lower symmetry was looked for, except any that an order of spins or orbitals brings, so the crystal may be unstable against one.", "The strongest bonds, judged by their lengths, form separate C₁₀H₆O₆S₂ and C₂H₁₀N₂ groups, and the shortest contact between those is H–O at 1.72 Å. Between atoms other than H it is O–N at 2.74 Å.", "No moments survive from a start with parallel spins.", "The band gap is direct, at Γ."]}, "run_times": {"relaxation_and_ground_state": ["The learned potential PET-MAD, first guess at the structure, which DFT may not use (76 atoms): 35 s on 4 vCPUs (AMD EPYC).", "r²SCAN+rVV10 single point, 2 runs (76 atoms, 12 k-points, spin-polarised): 14 to 15 s each on 16 vCPUs (AMD EPYC).", "r²SCAN+rVV10 relaxation, 4 runs (76 atoms): from 22 s (12 k-points, 8 steps) to 42 s (12 k-points, 16 steps) on 16 vCPUs (AMD EPYC), summing to 1.9 min.", "r²SCAN+rVV10 single point with band energies, 2 runs (76 atoms, 18 k-points): 11 s (bands at 5 k-points) and 34 s (bands at 59 k-points) on 16 vCPUs (AMD EPYC).", "Together these used 52 vCPU-minutes."]}}